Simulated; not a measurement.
{"formula": "ScZrCu", "space_group": "I4mm", "property": "orbital make-up of the electronic states", "method": {"name": "r²SCAN, with Löwdin's projections of the states", "program": "our DFT code", "known_error": "In our tests on 61 crystals, our DFT code and VASP agreed within 0.05 eV on a centre and 1 point on a share nine times in ten, but another choice of orbitals often changes a share by 10 to 60% of itself, and typically moves a centre by 0.1 eV, or by 0.3 for an early metal's d and 0.7 for a metal's p."}, "notes": ["Our DFT code projects the states on free atoms' orbitals, made orthogonal by Löwdin's method, and our own script averages over energy, so counts and shares are approximate.", "A shell's centre is the mean energy of the middle 80% of its filled states, over all its element's atoms, and its marks are the means around their 10% and 90% points. Its count includes its share of the bonds, so a formally empty shell has one too.", "Energies are from the Fermi level, and states are counted down to −12 eV, or −17 for Sc 3d and Zr 4d. A shell may have gaps between its marks, so its centre is a mean and needn't be a level. Weight in a distant band can pull a mark far out, and the centre too.", "Densities of states are of both spins, and are converged to about 5%, except beside narrow peaks and in dips. Those at the Fermi level are averaged over about 0.1 eV, so beside a steep edge they take in its tail.", "The rest of the states lies in shells that aren't named, such as most elements' outer s, or in no orbital, as between the atoms. Most metals' empty p shells aren't projected on, so their neighbours' counts and shares take in part of that weight.", "The d shell of Sc is wide enough to take in part of the neighbours' states, so its weight in the filled states and at the Fermi level can be too high."], "caution": "The crystal's structure or ground state is in some doubt; see the notes after the results.", "values": {"filled_shells": {"Sc 3d": {"electrons_per_atom": 1.9, "centre_eV": -1.28, "lower_mark_eV": -3.6, "upper_mark_eV": -0.2}, "Zr 4d": {"electrons_per_atom": 3.2, "centre_eV": -1.34, "lower_mark_eV": -3.6, "upper_mark_eV": -0.2}, "Cu 3d": {"electrons_per_atom": 9.7, "centre_eV": -3.26, "lower_mark_eV": -3.7, "upper_mark_eV": -2.5}}, "states_at_the_fermi_level_per_eV_per_atom": 1.05, "mean_states_per_eV_per_atom_in_ranges_from_the_fermi_level": {"−1.5 to 0 eV": 0.94, "−0.3 to 0 eV": 1.19, "0 to 0.3 eV": 0.94, "0 to 1.5 eV": 0.88}, "shares_at_the_fermi_level_percent": {"Zr 4d": 48, "Sc 3d": 32, "Cu 3d": 4, "the rest": 16}, "states_at_the_fermi_level_per_eV_per_atom_of_its_element": {"Sc 3d": 1.0, "Zr 4d": 1.51, "Cu 3d": 0.14}}, "structure": {"cell": {"a": 3.182, "c": 11.454}, "sites": [["Sc", "2a", 0, 0, 0], ["Zr", "2a", 0, 0, 0.2997], ["Cu", "2a", 0, 0, 0.647]], "relaxed_in": "r²SCAN", "starting_structure": "a calculated one from the Open Quantum Materials Database"}, "ground_state": {"method": "r²SCAN", "program": "our DFT code", "energy_above_hull_meV_per_atom": 84, "magnetic_order": "ferromagnetic"}, "notes_on_the_results": {"notes": ["Within 1.5 eV of the Fermi level the density of states, per eV and atom and averaged over about 0.1 eV, is highest (1.29) at −0.30 eV. It stays above half of that from −1.18 to +0.47 eV. Within 1.5 eV of the Fermi level it is lowest (0.43) at −1.35 eV.", "The remaining notes are on the crystal's structure and ground state.", "DFT often gives a metal weak moments that the real one lacks, so this one's may not be real."]}, "run_times": {"this_property": ["Our DFT code, r²SCAN single point with density of states (3 atoms, 12×12×12 k-mesh, 21×21×21 k-mesh for the density of states, spin-polarised): 47 s on 16 vCPUs (Intel Xeon)."]}}